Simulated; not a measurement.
{"formula": "CrV3(PO4)6", "space_group": "R3", "property": "relaxed structure and formation energy", "method": {"name": "r²SCAN+U (U = 1 eV on Cr and 1 eV on V)", "program": "dft", "known_error": "On oxides and halides with a U in our tests, it missed measured formation enthalpies by 0.03 eV per atom and volumes by 1% on average. Its competing phases and elements may have used any of our builds. Put on one zero, their energies agreed within 0.13 meV per atom in nine of ten, but about one magnetic run in fifty ended in another state."}, "notes": ["The hull is built from a list of measured and predicted phases of these elements, in the same method. Most of those were relaxed by a learned potential and then loosely by DFT, which in a few left the potential's cell as it was.", "The energies of the metals with a U, and of O₂, F₂ and Cl₂, each have a shift that is fitted to measured formation enthalpies.", "A label such as V1 counts that element's sites, in the structure's order.", "The formation energy is relative to Cr's fitted energy, V's fitted energy, black P (measured enthalpies usually start from red P or else from white P, which lies higher) and O₂'s fitted energy.", "Our list of phases has no other structure of this formula, so none was compared.", "The relaxed crystal is itself among the listed phases, one from the Materials Project.", "In our tests on oxides, the gap in r²SCAN with a U missed measured ones by 0.5 eV on average, and was about as often too wide as too narrow.", "r²SCAN+U can choose the wrong magnetic order, or give one to a crystal that really has none."], "caution": "Some of these results are doubtful; see the notes after them.", "values": {"formation_energy_eV_per_atom": -2.374, "energy_above_hull_meV_per_atom": 36, "band_gap_eV": 0.9, "gap_is_direct": true, "least_direct_gap_eV": 0.9, "density_g_per_cm3": 3.01, "volume_Å3_per_atom": 12.55, "magnetic_order": "ferromagnetic", "kind_of_order_is_decided_in_this_method": false, "net_moment_μB_per_formula_unit": 3.0, "dimensions_of_bonding": 3, "is_polar": true, "nearest_neighbours_Å": {"P–O": 1.49, "V–O": 1.81, "Cr–O": 1.95}, "neighbours": {"Cr": "6 O (3 at 1.95 and 3 at 1.96 Å) [CrO₆ octahedron]", "V1, V2 and V3": "6 O at 1.81 to 1.90 Å [VO₆ octahedron]", "P1 and P2": "4 O at 1.49 to 1.56 Å", "O1, O2, O3, O5, O7 and O8": "1 P at 1.53 to 1.56 Å and 1 V at 1.81 to 1.90 Å (P–O–V 145 to 158°)", "O4 and O6": "1 P at 1.49 to 1.50 Å and 1 Cr at 1.95 to 1.96 Å (P–O–Cr 141 to 143°)"}, "lowest_mixture_of_other_formulas": [{"formula": "VO(PO4)", "space_group": "P4/n", "share_of_atoms": 0.618, "formation_energy_eV_per_atom": -2.397, "structure_is_from": "the Materials Project"}, {"formula": "CrP3O9", "space_group": "P2_1/c", "share_of_atoms": 0.382, "formation_energy_eV_per_atom": -2.431, "structure_is_from": "the Materials Project"}], "energy_above_that_mixture_meV_per_atom": 36}, "structure": {"cell": {"a": 8.3, "c": 21.454}, "sites": [["Cr", "3a", 0, 0, 0.0016], ["V", "3a", 0, 0, 0.2211], ["V", "3a", 0, 0, 0.4983], ["V", "3a", 0, 0, 0.7168], ["P", "9b", 0.0038, 0.2824, 0.108], ["P", "9b", -0.0023, 0.7198, 0.6093], ["O", "9b", -0.0112, 0.8136, 0.549], ["O", "9b", 0.064, 0.2099, 0.7634], ["O", "9b", 0.0023, 0.8226, 0.2695], ["O", "9b", 0.0708, 0.218, 0.0538], ["O", "9b", 0.1444, 0.4915, 0.1174], ["O", "9b", 0.1864, 0.7409, 0.6164], ["O", "9b", 0.1557, 0.4753, 0.8352], ["O", "9b", 0.192, 0.7315, 0.3313]], "relaxed_in": "r²SCAN+U (U = 1 eV on Cr and 1 eV on V)", "before_relaxation": {"source": "a calculated one from the Materials Project", "space_group": "R3", "cell": {"a": 8.528, "c": 21.663}, "sites": [["Cr", "3a", 0, 0, 0], ["V", "3a", 0, 0, 0.2191], ["V", "3a", 0, 0, 0.4995], ["V", "3a", 0, 0, 0.7182], ["P", "9b", 0.0004, 0.2819, 0.108], ["P", "9b", 0.0015, 0.7181, 0.6084], ["O", "9b", 0.02, 0.8311, 0.5504], ["O", "9b", 0.0285, 0.1925, 0.7675], ["O", "9b", 0.0349, 0.84, 0.2671], ["O", "9b", 0.0366, 0.2077, 0.0504], ["O", "9b", 0.1645, 0.4758, 0.1178], ["O", "9b", 0.1656, 0.6976, 0.6124], ["O", "9b", 0.1675, 0.4699, 0.833], ["O", "9b", 0.1694, 0.6992, 0.3331]]}}, "notes_on_the_results": {"notes": ["DFT reaches this structure both by itself and after a learned potential has taken the relaxation's first steps. No distortion of lower symmetry was looked for, except any that an order of spins or orbitals brings, so the crystal may be unstable against one.", "Through its 6 O, Cr shares corners with 6 P. Through its 6 O, each V shares corners with 6 P. Through its 4 O, each P shares corners with 1 Cr and 3 V.", "The magnetic order is undecided, since the lowest states are too close to rank with confidence. The spins lie 8.3 Å or more apart and hardly couple, so they would be paramagnetic at all but the lowest temperatures.", "Occupations of the d shells' natural orbitals, out of 1 for each spin, with U = 1 eV on Cr and 1 eV on V: Cr, majority 0.96 × 3, 0.27 × 2 and minority 0.22 × 2, 0.09, 0.08 × 2; V1, majority 0.34 × 2, 0.30, 0.29 × 2 and minority 0.33 × 2, 0.28 × 2, 0.27; V2, 0.34 × 2, 0.28 × 3 in both spins; V3, majority 0.35 × 2, 0.30, 0.28 × 2 and minority 0.34 × 2, 0.28, 0.25 × 2.", "The band gap is direct, at the zone-boundary point k = (0, 0.5, 1). Both edges of the gap belong to the majority spin. The conduction bands are as low at the zone-boundary point k = (0, 0, 1.5), to within 0.01 eV. Here k is in the reciprocal axes of the conventional cell."]}, "run_times": {"relaxation_and_ground_state": ["The learned potential PET-OMat, first guess at the structure, which DFT may not use (34 atoms): 15 s on 4 vCPUs (AMD EPYC).", "r²SCAN+U single point, 12 runs: from 15 s (34 atoms, 3×3×3 k-mesh, spin-polarised) to 73 s (68 atoms, 32 k-points, spin-polarised, light settings) on 16 vCPUs (AMD EPYC), summing to 7.3 min.", "r²SCAN+U relaxation, 4 runs (34 atoms): from 23 s (98 k-points, 2 steps) to 42 s (50 k-points, spin-polarised, 7 steps) on 16 vCPUs (AMD EPYC), summing to 2.2 min.", "r²SCAN+U single point with band energies, 2 runs (34 atoms, 98 k-points, spin-polarised): 55 s (bands at 53 k-points) and 87 s (bands at 69 k-points) on 16 vCPUs (AMD EPYC).", "Together these used 3.2 vCPU-hours."]}}